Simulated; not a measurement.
{"series": "Atoms on a site of S, beside another of the same across the layer, in monolayer WS₂", "what_changes": "what is put in", "about": "These values are gathered from the members' own records, and the series may have further members that aren't given here. A pair of members is compared in the methods that have both. The methods disagree on it if two put it in opposite orders, each by more than any stated margin, and it's otherwise too close to tell if one is within that margin. Signs are counted likewise. A percentage is null where the mean size is within the margin. Agreement between methods doesn't show that they're right.", "quantities": [{"quantity": "the neutral defect's formation energy, with every element from its own phase, in eV", "methods_and_checks": ["Plane-wave DFT, of single defects or pairs in free-standing monolayers, in cells of 72 to 252 sites at Γ, with no spin–orbit coupling. Each charge's lowest shape and spin was searched for, and charged cells are corrected to a lone defect. HSE06, r²SCAN+rVV10 and rev-vdW-DF2 are relaxed on their own lattices. The screened hybrid, whose exact exchange follows the sheet's screening, is a single point on HSE06's structure. X_Y is X on a site of Y, v a vacancy, ad an adatom and i an interstitial. The levels missed their lab check, by about 15% of the gap against 12 that were measured on substrates, and ordered those no better than chance. HSE06's type of doping was right in 24 of 26 cases. No formation energy was checked against a measurement."], "members": [{"member": "C_S–C_S(across)", "HSE06": 7.39, "r²SCAN+rVV10": 7.11, "rev-vdW-DF2": 6.93}, {"member": "N_S–N_S(across)", "HSE06": 3.85, "r²SCAN+rVV10": 3.4, "rev-vdW-DF2": 3.35}, {"member": "F_S–F_S(across)", "note": "At the charge 0, r²SCAN+rVV10 has another shape or spin than HSE06, and rev-vdW-DF2 starts from that.", "HSE06": 0.29, "r²SCAN+rVV10": -0.45, "rev-vdW-DF2": -0.34}, {"member": "P_S–P_S(across)", "HSE06": 3.96, "r²SCAN+rVV10": 3.98, "rev-vdW-DF2": 3.85}, {"member": "Cl_S–Cl_S(across)", "HSE06": 3.44, "r²SCAN+rVV10": 2.64, "rev-vdW-DF2": 2.57}, {"member": "Se_S–Se_S(across)", "HSE06": 0.81, "r²SCAN+rVV10": 0.94, "rev-vdW-DF2": 1.02}, {"member": "Te_S–Te_S(across)", "HSE06": 2.6, "r²SCAN+rVV10": 2.8, "rev-vdW-DF2": 2.74}], "agreement": {"margin": 0.1, "all methods": {"on_each_member's_sign": {"agree": 6, "disagree": 1}, "on_each_pair's_order": {"agree": 20, "disagree": 1}}, "r²SCAN+rVV10 against HSE06": {"on_each_member's_sign": {"agree": 6, "disagree": 1}, "on_each_pair's_order": {"agree": 20, "disagree": 1}, "mean_difference": -0.274, "mean_absolute_difference_as_percent_of_the_mean_size": 11.7, "mean_absolute_difference_in_changes_between_members_as_percent_of_their_mean_size": 18.1}, "rev-vdW-DF2 against HSE06": {"on_each_member's_sign": {"agree": 6, "disagree": 1}, "on_each_pair's_order": {"agree": 20, "disagree": 1}, "mean_difference": -0.317, "mean_absolute_difference_as_percent_of_the_mean_size": 13.1, "mean_absolute_difference_in_changes_between_members_as_percent_of_their_mean_size": 17.9}}}, {"quantity": "the (+1/0) level, in eV above the middle of each method's own gap", "methods_and_checks": ["Plane-wave DFT, of single defects or pairs in free-standing monolayers, in cells of 72 to 252 sites at Γ, with no spin–orbit coupling. Each charge's lowest shape and spin was searched for, and charged cells are corrected to a lone defect. HSE06, r²SCAN+rVV10 and rev-vdW-DF2 are relaxed on their own lattices. The screened hybrid, whose exact exchange follows the sheet's screening, is a single point on HSE06's structure. X_Y is X on a site of Y, v a vacancy, ad an adatom and i an interstitial. The levels missed their lab check, by about 15% of the gap against 12 that were measured on substrates, and ordered those no better than chance. HSE06's type of doping was right in 24 of 26 cases. No formation energy was checked against a measurement."], "members": [{"member": "C_S–C_S(across)", "note": "HSE06's gap is 2.36 eV.", "HSE06": -1.31, "screened hybrid": -1.27, "r²SCAN+rVV10": -1.22, "rev-vdW-DF2": -1.21}, {"member": "N_S–N_S(across)", "note": "No such level was found in or near the gap."}, {"member": "F_S–F_S(across)", "note": "HSE06's gap is 2.36 eV. At the charge 0, r²SCAN+rVV10 has another shape or spin than HSE06, and rev-vdW-DF2 starts from that.", "HSE06": 0.03, "screened hybrid": 0.08, "r²SCAN+rVV10": 0.02, "rev-vdW-DF2": -0.23}, {"member": "P_S–P_S(across)", "note": "HSE06's gap is 2.36 eV.", "HSE06": -1.41, "screened hybrid": -1.37, "r²SCAN+rVV10": -1.28}, {"member": "Cl_S–Cl_S(across)", "note": "HSE06's gap is 2.36 eV.", "HSE06": 0.14, "screened hybrid": 0.07, "r²SCAN+rVV10": -0.01, "rev-vdW-DF2": -0.21}, {"member": "Se_S–Se_S(across)", "note": "No such level was found in or near the gap."}, {"member": "Te_S–Te_S(across)", "note": "No such level was found in or near the gap."}], "agreement": {"margin": 0.1, "all methods": {"on_each_member's_sign": {"agree": 2, "disagree": 1, "too_close_to_tell": 1}, "on_each_pair's_order": {"agree": 4, "disagree": 0, "too_close_to_tell": 2}}, "screened hybrid against HSE06": {"on_each_member's_sign": {"agree": 2, "disagree": 0, "too_close_to_tell": 2}, "on_each_pair's_order": {"agree": 4, "disagree": 0, "too_close_to_tell": 2}, "mean_difference": 0.015, "mean_absolute_difference_as_percent_of_the_mean_size": 6.9, "mean_absolute_difference_in_changes_between_members_as_percent_of_their_mean_size": 6.0}, "r²SCAN+rVV10 against HSE06": {"on_each_member's_sign": {"agree": 2, "disagree": 0, "too_close_to_tell": 2}, "on_each_pair's_order": {"agree": 4, "disagree": 0, "too_close_to_tell": 2}, "mean_difference": 0.015, "mean_absolute_difference_as_percent_of_the_mean_size": 13.1, "mean_absolute_difference_in_changes_between_members_as_percent_of_their_mean_size": 15.7}, "rev-vdW-DF2 against HSE06": {"on_each_member's_sign": {"agree": 1, "disagree": 1, "too_close_to_tell": 1}, "on_each_pair's_order": {"agree": 2, "disagree": 0, "too_close_to_tell": 1}, "mean_difference": -0.17, "mean_absolute_difference_as_percent_of_the_mean_size": 48.0, "mean_absolute_difference_in_changes_between_members_as_percent_of_their_mean_size": 31.0}}}, {"quantity": "the (0/-1) level, in eV above the middle of each method's own gap", "methods_and_checks": ["Plane-wave DFT, of single defects or pairs in free-standing monolayers, in cells of 72 to 252 sites at Γ, with no spin–orbit coupling. Each charge's lowest shape and spin was searched for, and charged cells are corrected to a lone defect. HSE06, r²SCAN+rVV10 and rev-vdW-DF2 are relaxed on their own lattices. The screened hybrid, whose exact exchange follows the sheet's screening, is a single point on HSE06's structure. X_Y is X on a site of Y, v a vacancy, ad an adatom and i an interstitial. The levels missed their lab check, by about 15% of the gap against 12 that were measured on substrates, and ordered those no better than chance. HSE06's type of doping was right in 24 of 26 cases. No formation energy was checked against a measurement."], "members": [{"member": "C_S–C_S(across)", "note": "HSE06's gap is 2.36 eV.", "HSE06": -0.13, "screened hybrid": -0.11, "r²SCAN+rVV10": -0.04, "rev-vdW-DF2": -0.03}, {"member": "N_S–N_S(across)", "note": "HSE06's gap is 2.36 eV.", "HSE06": 0.29, "screened hybrid": 0.15, "r²SCAN+rVV10": 0.13, "rev-vdW-DF2": 0.13}, {"member": "F_S–F_S(across)", "note": "HSE06's gap is 2.36 eV. At the charge 0, r²SCAN+rVV10 has another shape or spin than HSE06, and rev-vdW-DF2 starts from that.", "HSE06": 0.56, "screened hybrid": 0.55, "r²SCAN+rVV10": 0.57, "rev-vdW-DF2": 0.57}, {"member": "P_S–P_S(across)", "note": "HSE06's gap is 2.36 eV.", "HSE06": -0.14, "screened hybrid": -0.15, "r²SCAN+rVV10": -0.1, "rev-vdW-DF2": -0.12}, {"member": "Cl_S–Cl_S(across)", "note": "HSE06's gap is 2.36 eV. At the charge -1, r²SCAN+rVV10 has another shape or spin than HSE06, and rev-vdW-DF2 starts from that.", "HSE06": 0.9, "screened hybrid": 0.93, "r²SCAN+rVV10": 0.94, "rev-vdW-DF2": 0.91}, {"member": "Se_S–Se_S(across)", "note": "No such level was found in or near the gap."}, {"member": "Te_S–Te_S(across)", "note": "No such level was found in or near the gap."}], "agreement": {"margin": 0.1, "all methods": {"on_each_member's_sign": {"agree": 3, "disagree": 0, "too_close_to_tell": 2}, "on_each_pair's_order": {"agree": 9, "disagree": 0, "too_close_to_tell": 1}}, "screened hybrid against HSE06": {"on_each_member's_sign": {"agree": 5, "disagree": 0}, "on_each_pair's_order": {"agree": 9, "disagree": 0, "too_close_to_tell": 1}, "mean_difference": -0.022, "mean_absolute_difference_as_percent_of_the_mean_size": 10.4, "mean_absolute_difference_in_changes_between_members_as_percent_of_their_mean_size": 13.4}, "r²SCAN+rVV10 against HSE06": {"on_each_member's_sign": {"agree": 3, "disagree": 0, "too_close_to_tell": 2}, "on_each_pair's_order": {"agree": 9, "disagree": 0, "too_close_to_tell": 1}, "mean_difference": 0.004, "mean_absolute_difference_as_percent_of_the_mean_size": 16.8, "mean_absolute_difference_in_changes_between_members_as_percent_of_their_mean_size": 19.1}, "rev-vdW-DF2 against HSE06": {"on_each_member's_sign": {"agree": 4, "disagree": 0, "too_close_to_tell": 1}, "on_each_pair's_order": {"agree": 9, "disagree": 0, "too_close_to_tell": 1}, "mean_difference": -0.004, "mean_absolute_difference_as_percent_of_the_mean_size": 14.9, "mean_absolute_difference_in_changes_between_members_as_percent_of_their_mean_size": 19.1}}}]}